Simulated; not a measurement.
{"formula": "TlAgNpS3", "space_group": "Cmcm", "property": "magnetic ground state among collinear orders", "method": {"name": "r²SCAN", "program": "dft", "known_error": "On compounds of Ce, Yb and the actinides in our tests, it told rightly whether a magnet has a net moment or is an antiferromagnet in 29 of 41, and gave moments to 30 of 43 that have no magnetic order."}, "notes": ["The moments are spins alone, and a site's is that within a sphere whose radius is about 0.4 of its atom's shortest bond.", "A label such as S1 counts that element's sites, in the structure's order.", "The values with spin–orbit coupling rest on a further run, with no atom moved and the spins started along c. All the others leave it out. A small change in an actinide's spin doesn't show that the coupling matters little.", "A partly filled 5f shell has several states in r²SCAN, and a calculation can end in one that is up to 0.1 eV per atom above the lowest, with another gap and another ranking of the magnetic orders.", "The moments on neptunium are the spins alone, without the orbital moment, which opposes the spin and is usually as large or larger. The real moments on neptunium, and their order, may be quite different, or they may vanish.", "The fillings of the 5f orbitals in these states weren't compared, so some of the difference between them may not be a coupling of the spins.", "r²SCAN puts the filled 5f levels of neptunium too high and the empty ones too low, so the real gap may be much wider than r²SCAN's."], "caution": "Some of these results are doubtful; see the notes after them.", "values": {"magnetic_order": "antiferromagnetic", "kind_of_order_is_decided_in_this_method": true, "net_moment_μB_per_formula_unit": 0.0, "site_moments_μB": {"Np": [2.97, -2.97], "S1": [0.06, -0.06]}, "with_spin_orbit": {"sizes_of_spin_moments_μB": {"Np": 2.81}}, "without_it_on_the_same_k_points": {"sizes_of_spin_moments_μB": {"Np": 2.97}}, "list_of_orders": [{"order": "the ground state's order (spins opposed in all of the Np–Np pairs at 4.08 Å, none at 5.27 Å and half at 7.27 Å)", "energy_meV_per_magnetic_atom": -125}, {"order": "spins opposed in all of the Np–Np pairs at 4.08 Å, half at 5.27 Å and half at 7.27 Å", "energy_meV_per_magnetic_atom": -123}, {"order": "spins opposed in all of the Np–Np pairs at 4.08 Å, all at 5.27 Å and half at 7.27 Å", "energy_meV_per_magnetic_atom": -121}, {"order": "parallel spins", "energy_meV_per_magnetic_atom": 0}]}, "structure": {"cell": {"a": 4.086, "b": 13.885, "c": 10.577}, "sites": [["Tl", "4c", 0, 0.2718, 0.25], ["Ag", "4c", 0, 0.563, 0.25], ["Np", "4a", 0, 0, 0], ["S", "4c", 0, 0.9452, 0.25], ["S", "8f", 0, 0.3724, 0.5329]], "relaxed_in": "r²SCAN", "starting_structure": "a calculated one from the Open Quantum Materials Database"}, "ground_state": {"method": "r²SCAN", "program": "dft", "energy_above_hull_meV_per_atom": 0}, "notes_on_the_results": {"notes": ["By their coarse meshes of k-points, the list's energies can be several meV off.", "Spins are opposed in all of the Np–Np pairs at 4.09 Å and in none at 5.29 Å. The spins form alternating (110) layers, 3.9 Å apart. The pairs that S bridges at over 140° are Np–S–Np at 5.29 Å (148°), all parallel.", "This is the lowest state found from ten collinear starts. The list's distances and energies, per Np, are from rougher runs with fewer k-points, on the structure relaxed from parallel spins. With the two compared states relaxed and with the full k-points, this state lies 129 meV per Np below parallel spins. The list leaves out further states, from +0.9 up."]}}